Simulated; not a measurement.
{"formula": "Mn3Pd4Ag", "space_group": "Pmmm", "property": "plasma frequency and Fermi velocity", "method": {"name": "r²SCAN", "program": "The DFT code and BoltzTraP2 26.3.1", "known_error": "In our tests on 28 metals, its plasma frequencies missed the measured ones by 13% in the median and were mostly too high, most of all in the magnets Fe and FeSn, at 1.7 and 2.6 times the measured."}, "notes": ["BoltzTraP2 interpolated the bands from 294 irreducible k-points. The sums over the Fermi surface are at 300 K, without spin–orbit coupling. The plasma frequency is Drude's, unscreened. All electrons are taken to have one mean free path λ, which isn't calculated. Correlations that make electrons heavier are left out.", "These are the figures of the magnetic order that is given, and can change much with that order.", "The remaining notes are on the crystal's structure and ground state.", "r²SCAN can give a metal moments that are too large, or that the real one lacks, and can choose the wrong order.", "r²SCAN's large moments on Mn made several metals' volumes over 5% too large in our tests."], "values": {"plasma_frequency_eV": 4.26, "rms_fermi_velocity_1e5_m_per_s": 7.06, "resistivity_times_mean_free_path_1e-16_ohm_m2": 21.1, "lowest_plasma_frequency_eV": 3.43, "highest_plasma_frequency_eV": 4.71, "resistivity_times_mean_free_path_along_best_axis_1e-16_ohm_m2": 17.9, "resistivity_times_mean_free_path_along_worst_axis_1e-16_ohm_m2": 29.9, "spin_polarisation_of_current_percent": 36}, "structure": {"cell": {"a": 3.635, "b": 4.08, "c": 8.144}, "sites": [["Mn", "1a", 0, 0, 0], ["Mn", "2r", 0, 0.5, 0.2509], ["Pd", "1f", 0.5, 0.5, 0], ["Pd", "1h", 0.5, 0.5, 0.5], ["Pd", "2s", 0.5, 0, 0.2415], ["Ag", "1c", 0, 0, 0.5]], "relaxed_in": "r²SCAN", "starting_structure": "a calculated one from the Alexandria database"}, "ground_state": {"method": "r²SCAN", "program": "dft", "energy_above_hull_meV_per_atom": 12, "magnetic_order": "ferrimagnetic"}, "notes_on_the_results": {"notes": ["The plasma frequency is 4.71 eV along b, 4.53 along a and 3.43 along c, with a root mean square of 4.26.", "The resistivity times λ is 17.9 × 10⁻¹⁶ Ω m² along b, 18.9 along a and 29.9 along c, with a harmonic mean of 21.1.", "The mean plasma frequency is 3.51 eV for the majority spin and 2.42 eV for the minority spin, which add in squares. In these sums the two spins have 0.11 and 0.10 states per eV and atom, with root-mean-square velocities of 7.94 and 5.89 × 10⁵ m/s. With one relaxation time, the current's spin polarisation is 36%, in favour of the majority spin."]}, "run_times": {"this_property": ["r²SCAN single point with band energies, 3 runs (8 atoms, 700 k-points, spin-polarised): from 22 s (bands at 115 k-points) to 29 s (bands at 320 k-points) on 16 vCPUs (AMD EPYC), summing to 74 s.", "BoltzTraP2, band interpolation and Boltzmann transport, 2 runs (8 atoms): 17 s (9 bands, 294 irreducible k-points) and 18 s (10 bands, 115 irreducible k-points) on 4 vCPUs (AMD EPYC).", "Together these used 22 vCPU-minutes."]}}